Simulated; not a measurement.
{"formula": "C16H16O4S", "space_group": "P-1", "property": "relaxed structure and formation energy", "method": {"name": "r²SCAN+rVV10", "program": "dft", "known_error": "On molecular and organic crystals with hydrogen in our tests, none with a Hubbard U, it put 14 formation energies 0.1 eV per atom below their measured enthalpies, and made volumes 5% too small, on average. Its competing phases and elements may have used any of our builds. Put on one zero, their energies agreed within 0.13 meV per atom in nine of ten, but about one magnetic run in fifty ended in another state."}, "notes": ["The hull is built from a list of measured and predicted phases of these elements, in the same method. Most of those were relaxed by a learned potential and then loosely by DFT, which in a few left the potential's cell as it was.", "The formation energy leaves out zero-point energy, which matters with so much hydrogen.", "The cohesive energy is relative to free atoms, and not to free molecules.", "An organic compound can lie far above the hull and still keep, since its bonds change only over high barriers.", "The groups are judged by their atoms' distances, and leave out bonds to metals.", "A label such as C1 counts that element's sites, in the structure's order.", "The formation energy is relative to graphite, H₂ molecules, O₂ molecules and orthorhombic S₈.", "Our list of phases has no other structure of this formula, so none was compared.", "In a crystal of molecules, the gap in r²SCAN+rVV10 was typically 35 to 45% narrower than by G₀W₀ in our tests."], "structure": {"cell": {"a": 6.632, "b": 9.877, "c": 10.934, "alpha": 100.08, "beta": 95.87, "gamma": 102.95}, "sites": [["C", "2i", 0.1263, 0.1454, 0.4069], ["C", "2i", 0.1625, 0.1623, 0.8955], ["C", "2i", 0.1755, 0.1812, 0.0253], ["C", "2i", 0.1792, 0.2628, 0.8204], ["C", "2i", 0.1884, 0.305, 0.4457], ["C", "2i", 0.2034, 0.3076, 0.111], ["C", "2i", 0.2203, 0.4106, 0.854], ["C", "2i", 0.2345, 0.4457, 0.092], ["C", "2i", 0.2376, 0.4771, 0.6339], ["C", "2i", 0.2491, 0.4967, 0.9811], ["C", "2i", 0.2448, 0.5058, 0.7697], ["C", "2i", 0.2907, 0.642, 0.9704], ["C", "2i", 0.2887, 0.6463, 0.841], ["C", "2i", 0.3299, 0.7673, 0.07], ["C", "2i", 0.3421, 0.799, 0.4051], ["C", "2i", 0.379, 0.8589, 0.2895], ["H", "2i", 0.0297, 0.8976, 0.5719], ["H", "2i", 0.0737, 0.3536, 0.4035], ["H", "2i", 0.1244, 0.1144, 0.3058], ["H", "2i", 0.1381, 0.0532, 0.8456], ["H", "2i", 0.1642, 0.0859, 0.0635], ["H", "2i", 0.1624, 0.2207, 0.7207], ["H", "2i", 0.1797, 0.7405, 0.3981], ["H", "2i", 0.2048, 0.2983, 0.2083], ["H", "2i", 0.2378, 0.0986, 0.4545], ["H", "2i", 0.2762, 0.927, 0.27], ["H", "2i", 0.2532, 0.5255, 0.1764], ["H", "2i", 0.3428, 0.3501, 0.4229], ["H", "2i", 0.3773, 0.884, 0.4886], ["H", "2i", 0.3761, 0.8851, 0.8901], ["H", "2i", 0.4408, 0.7268, 0.4189], ["H", "2i", 0.4594, 0.08, 0.7051], ["O", "2i", 0.1975, 0.3381, 0.5807], ["O", "2i", 0.2656, 0.5691, 0.5717], ["O", "2i", 0.338, 0.7391, 0.186], ["O", "2i", 0.3555, 0.89, 0.055], ["S", "2i", 0.3403, 0.7955, 0.7761]], "relaxed_in": "r²SCAN+rVV10", "before_relaxation": {"source": "a measured one from the Crystallography Open Database", "space_group": "P-1", "cell": {"a": 6.782, "b": 9.952, "c": 11.066, "alpha": 100.45, "beta": 94.86, "gamma": 103.05}, "sites": [["C", "2i", 0.1273, 0.1508, 0.4094], ["C", "2i", 0.1693, 0.165, 0.8934], ["C", "2i", 0.1783, 0.1837, 0.0213], ["C", "2i", 0.1873, 0.2656, 0.8198], ["C", "2i", 0.1874, 0.3093, 0.4486], ["C", "2i", 0.2035, 0.3086, 0.1069], ["C", "2i", 0.2251, 0.4122, 0.8536], ["C", "2i", 0.2339, 0.4462, 0.0891], ["C", "2i", 0.2421, 0.479, 0.6364], ["C", "2i", 0.2501, 0.4978, 0.98], ["C", "2i", 0.2498, 0.5075, 0.7713], ["C", "2i", 0.2901, 0.6419, 0.9697], ["C", "2i", 0.2913, 0.6464, 0.8424], ["C", "2i", 0.3252, 0.7672, 0.0699], ["C", "2i", 0.339, 0.7952, 0.4008], ["C", "2i", 0.3657, 0.8558, 0.2867], ["H", "2i", 0.004, 0.883, 0.569], ["H", "2i", 0.088, 0.347, 0.4131], ["H", "2i", 0.121, 0.124, 0.32], ["H", "2i", 0.135, 0.068, 0.847], ["H", "2i", 0.164, 0.104, 0.053], ["H", "2i", 0.173, 0.232, 0.7379], ["H", "2i", 0.206, 0.737, 0.3994], ["H", "2i", 0.207, 0.308, 0.192], ["H", "2i", 0.233, 0.112, 0.453], ["H", "2i", 0.26, 0.912, 0.274], ["H", "2i", 0.262, 0.514, 0.166], ["H", "2i", 0.323, 0.344, 0.4288], ["H", "2i", 0.372, 0.869, 0.476], ["H", "2i", 0.3943, 0.899, 0.8592], ["H", "2i", 0.427, 0.737, 0.41], ["H", "2i", 0.499, 0.094, 0.7131], ["O", "2i", 0.1979, 0.341, 0.5829], ["O", "2i", 0.2719, 0.5705, 0.576], ["O", "2i", 0.3299, 0.7368, 0.1833], ["O", "2i", 0.3481, 0.8877, 0.0552], ["S", "2i", 0.3433, 0.7955, 0.7779]]}}, "values": {"formation_energy_eV_per_atom": -0.222, "energy_above_hull_meV_per_atom": 193, "cohesive_energy_eV_per_atom": 4.96, "band_gap_eV": 2.27, "gap_is_direct": false, "least_direct_gap_eV": 2.33, "density_g_per_cm3": 1.49, "volume_Å3_per_atom": 9.18, "magnetic_order": "none", "covalent_groups_of_non_metals_per_formula_unit": {"C16H16O4S": 1}, "dimensions_of_bonding": 0, "is_polar": false, "nearest_neighbours_Å": {"C–H": 1.08, "C–O": 1.22, "H–S": 1.36, "C–C": 1.39}, "neighbours": {"C1 and C15": "3 H at 1.09 Å and 1 C at 1.51 Å", "C2, C3, C4, C6 and C8": "1 H at 1.08 to 1.09 Å and 2 C at 1.39 to 1.40 Å (C–C–C 127 to 130°)", "C5 and C16": "2 H at 1.09 to 1.10 Å (108 to 109° apart), 1 O at 1.44 to 1.45 Å and 1 C at 1.51 Å (O–C–C 106 to 107°)", "C7, C10, C11 and C12": "3 C at 1.40 to 1.47 Å", "C9 and C14": "2 O at 1.22 to 1.35 Å and 1 C at 1.45 to 1.46 Å", "C13": "2 C at 1.42 Å (109° apart) and 1 S at 1.73 Å", "H1, H2, H3, H4, H5, H6, H7, H8, H9, H10, H11, H12, H13, H15 and H16": "1 C at 1.08 to 1.10 Å", "H14": "1 S at 1.36 Å, facing 1 O at 1.81 Å (S–H···O 143°)", "O1 and O3": "2 C at 1.34 to 1.45 Å (116 to 117° apart)", "O2 and O4": "1 C at 1.22 to 1.23 Å", "S": "1 H at 1.36 Å and 1 C at 1.73 Å"}, "lowest_mixture_of_other_formulas": [{"formula": "C", "share_of_atoms": 0.378}, {"formula": "H2O", "space_group": "R-3", "share_of_atoms": 0.324, "formation_energy_eV_per_atom": -1.067, "structure_is_from": "the Materials Project"}, {"formula": "CH4", "space_group": "I-43m", "share_of_atoms": 0.27, "formation_energy_eV_per_atom": -0.258, "structure_is_from": "the Materials Project"}, {"formula": "S", "share_of_atoms": 0.027}], "energy_above_that_mixture_meV_per_atom": 193}, "measured": ["Measured at 100 K: a = 6.782 Å, b = 9.952 Å, c = 11.066 Å, α = 100.45°, β = 94.86° and γ = 103.05° (Chem.Commun., 2011; COD 7106893). The relaxed volume is 4.2% smaller. In the measured cell, the relaxed fractional coordinates put every atom but H within 0.09 Å of its measured place, and every H within 0.41 Å. A measured place of H is often rough, above all where it was found with X-rays, which hardly see H and put it too near the atom that it is bonded to."], "notes_on_the_results": {"notes": ["DFT reaches this structure both by itself and after a learned potential has taken the relaxation's first steps. No distortion of lower symmetry was looked for, except any that an order of spins or orbitals brings, so the crystal may be unstable against one.", "The strongest bonds, judged by their lengths, form separate C₁₆H₁₆O₄S groups, and the shortest contact between those is H–H at 2.25 Å. Between atoms other than H it is O–O at 3.06 Å.", "No moments survive from a start with parallel spins.", "The band gap is indirect, from the zone-boundary point k = (0, 0.5, 0) to a point near k = (−0.3, 0.23, 0.2). The least direct gap lies at a point near k = (−0.07, 0.42, 0.18). Here k is in the reciprocal axes of the conventional cell."]}, "run_times": {"relaxation_and_ground_state": ["The learned potential PET-MAD, first guess at the structure, which DFT may not use (74 atoms): 1.7 min on 4 vCPUs (AMD EPYC).", "r²SCAN+rVV10 single point, 2 runs (74 atoms, 18 k-points, spin-polarised): 15 to 17 s each on 16 vCPUs.", "r²SCAN+rVV10 relaxation, 4 runs (74 atoms): from 7 s (16 k-points, 2 steps) to 36 s (18 k-points, 16 steps) on 16 vCPUs (AMD EPYC), summing to 89 s.", "r²SCAN+rVV10 single point with band energies, 2 runs (74 atoms, 16 k-points): 14 s (bands at 37 k-points) and 22 s (bands at 89 k-points) on 16 vCPUs (AMD EPYC).", "Together these used 49 vCPU-minutes."]}}